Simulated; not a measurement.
{"material": "amorphous Al₀.₇Ti₀.₃O₁.₆₅ on 4H-SiC", "family": "amorphous insulators on GaN and silicon carbide", "design": {"channel": "4H-SiC", "host": "Al", "guest": "Ti", "share": 0.3, "nitrogen": 0}, "what": "one periodic stack of amorphous Al₀.₇Ti₀.₃O₁.₆₅ and 4H-SiC(0001), with two interfaces", "formula": "Al28Ti12C120H24O78Si120", "method": "Quenched from the melt with the learned potential PET-MAD, and partly relaxed in r²SCAN with the channel's inner planes held. The barriers use this stack's line-up, HSE06 edges for the channel, and dielectric-dependent PBE0 edges for the vibrating glass. The channel is two mirrored halves, whose backs are capped with hydrogen and face each other across a gap.", "check_against_measurements": {"summary": "Barriers for holes were compared with 18 photoemission values from three groups, mostly of simple oxides on GaN. A change of insulator within one group's values was 0.63 eV off, against 1.03 eV for predicting no change, but among the metal oxides alone it was hardly better than predicting no change. Barriers for electrons failed the same check (1.6 eV off, no better than no change), and oxynitrides, the interface's own dipole and the other properties are unchecked.", "properties": {"barrier for holes": {"bar": "missed, with an error in a change of 0.63 eV, where 0.5 was allowed and predicting no change gives 1.03", "least_change_taken_as_resolved": "0.65 eV"}}, "failed": {"barrier for electrons": "an error in a change of 1.63 eV, against a bar of 0.50 and 1.60 for predicting no change"}}, "known_limit": "Against 12 measured cases on GaN and SiC, ten of this method's conduction edges were within about 0.8 eV, as often high as low. MgO's was about 3 eV too low, and that of an oxide of Al and Ti 1.5 eV too high. So a change in the barrier for electrons between insulators was no better than predicting none.", "caveats": ["By our own rule, a cell is partly crystallised if its cations' strongest Bragg peak is over half a perfect crystal's. Glassy ones have 0.15 to 0.4 of it, and some lie between.", "The hybrid's gaps of these glasses can miss those of real films by about 2 eV either way. Silica's is 9.9 eV against a measured 8.9 (Afanas'ev and Stesmans, 2000), and MgO's barriers on GaN are 2.3 eV for holes and 0.1 for electrons, against a measured 1.2 and 2.8 (Supardan and colleagues, 2019)."], "why_null": "On GaN, this method put the conduction edge about 3 eV too low for MgO, and 1.5 eV too high for an oxide of Al and Ti, so it gives no barrier for electrons for insulators like those.", "against_photoemission": "This very pair wasn't compared. In the check's Al₂O₃ on 4H-SiC, the insulator's conduction edge over the channel's valence edge is 0.82 eV below one group's measured value, and the barrier for holes is 0.71 eV above one group's measured value. This design may miss by another amount.", "quench_ps": 14.1, "partly_crystallised": false, "strongest_bragg_peak_of_the_cations": 0.205, "barriers_ev": {"electrons": null, "holes": 3.701}, "r2scan_gap_at_one_k_point_ev": 0.994, "largest_force_left_ev_angstrom": 0.052, "structure_from_learned_potential": {"lattice_angstrom": [[9.228, 5.328, 0.0], [-9.228, 5.328, 0.0], [0.0, 0.0, 44.87]], "sites_fractional": [["Si", 0.002, 0.5091, 0.6109], ["Si", 0.1682, 0.8451, 0.6098], ["Si", 0.9973, 0.0046, 0.6105], ["Si", 0.1649, 0.3345, 0.6122], ["Si", 0.3342, 0.68, 0.6122], ["Si", 0.3363, 0.1773, 0.6118], ["Si", 0.4984, 0.5104, 0.6081], ["Si", 0.6629, 0.8383, 0.6096], ["Si", 0.5012, 0.0065, 0.6101], ["Si", 0.668, 0.3429, 0.6127], ["Si", 0.8324, 0.6752, 0.6109], ["Si", 0.8323, 0.1712, 0.6106], ["C", 0.1667, 0.675, 0.5969], ["C", 0.3358, 0.0105, 0.5966], ["C", 0.1658, 0.1702, 0.5971], ["C", 0.3276, 0.5053, 0.5973], ["C", 0.4995, 0.8392, 0.5954], ["C", 0.5019, 0.3419, 0.5969], ["C", 0.6669, 0.6733, 0.5958], ["C", 0.8316, 0.0039, 0.5964], ["C", 0.6679, 0.176, 0.5972], ["C", 0.8338, 0.5072, 0.5976], ["C", 0.9982, 0.839, 0.5963], ["C", 0.0013, 0.3395, 0.5978], ["Si", 0.1669, 0.668, 0.5549], ["Si", 0.3338, 0.0021, 0.5548], ["Si", 0.1666, 0.1671, 0.555], ["Si", 0.3314, 0.5007, 0.555], ["Si", 0.4996, 0.834, 0.5543], ["Si", 0.5005, 0.3341, 0.5549], ["Si", 0.667, 0.6678, 0.5542], ["Si", 0.8328, 0.0005, 0.5546], ["Si", 0.6668, 0.1686, 0.5551], ["Si", 0.8332, 0.501, 0.5552], ["Si", 0.9995, 0.8341, 0.5546], ["Si", 0.0007, 0.3345, 0.5552], ["C", 0.1667, 0.5, 0.5407], ["C", 0.3333, 0.8333, 0.5407], ["C", 0.1667, 1.0, 0.5407], ["C", 0.3333, 0.3333, 0.5407], ["C", 0.5, 0.6667, 0.5407], ["C", 0.5, 0.1667, 0.5407], ["C", 0.6667, 0.5, 0.5407], ["C", 0.8333, 0.8333, 0.5407], ["C", 0.6667, 1.0, 0.5407], ["C", 0.8333, 0.3333, 0.5407], ["C", 0.0, 0.6667, 0.5407], ["C", 0.0, 0.1667, 0.5407], ["Si", 0.1667, 0.5, 0.4985], ["Si", 0.3333, 0.8333, 0.4985], ["Si", 0.1667, 1.0, 0.4985], ["Si", 0.3333, 0.3333, 0.4985], ["Si", 0.5, 0.6667, 0.4985], ["Si", 0.5, 0.1667, 0.4985], ["Si", 0.6667, 0.5, 0.4985], ["Si", 0.8333, 0.8333, 0.4985], ["Si", 0.6667, 1.0, 0.4985], ["Si", 0.8333, 0.3333, 0.4985], ["Si", 0.0, 0.6667, 0.4985], ["Si", 0.0, 0.1667, 0.4985], ["C", 0.1667, 0.6667, 0.4845], ["C", 0.3333, 0.0, 0.4845], ["C", 0.1667, 0.1667, 0.4845], ["C", 0.3333, 0.5, 0.4845], ["C", 0.5, 0.8333, 0.4845], ["C", 0.5, 0.3333, 0.4845], ["C", 0.6667, 0.6667, 0.4845], ["C", 0.8333, 0.0, 0.4845], ["C", 0.6667, 0.1667, 0.4845], ["C", 0.8333, 0.5, 0.4845], ["C", 0.0, 0.8333, 0.4845], ["C", 0.0, 0.3333, 0.4845], ["Si", 0.1667, 0.6667, 0.4424], ["Si", 0.3333, 0.0, 0.4424], ["Si", 0.1667, 0.1667, 0.4424], ["Si", 0.3333, 0.5, 0.4424], ["Si", 0.5, 0.8333, 0.4424], ["Si", 0.5, 0.3333, 0.4424], ["Si", 0.6667, 0.6667, 0.4424], ["Si", 0.8333, 0.0, 0.4424], ["Si", 0.6667, 0.1667, 0.4424], ["Si", 0.8333, 0.5, 0.4424], ["Si", 0.0, 0.8333, 0.4424], ["Si", 0.0, 0.3333, 0.4424], ["C", 1.0, 0.5, 0.4285], ["C", 0.1667, 0.8333, 0.4285], ["C", 0.0, 0.0, 0.4285], ["C", 0.1667, 0.3333, 0.4285], ["C", 0.3333, 0.6667, 0.4285], ["C", 0.3333, 0.1667, 0.4285], ["C", 0.5, 0.5, 0.4285], ["C", 0.6667, 0.8333, 0.4285], ["C", 0.5, 1.0, 0.4285], ["C", 0.6667, 0.3333, 0.4285], ["C", 0.8333, 0.6667, 0.4285], ["C", 0.8333, 0.1667, 0.4285], ["Si", 1.0, 0.5, 0.3863], ["Si", 0.1667, 0.8333, 0.3863], ["Si", 0.0, 0.0, 0.3863], ["Si", 0.1667, 0.3333, 0.3863], ["Si", 0.3333, 0.6667, 0.3863], ["Si", 0.3333, 0.1667, 0.3863], ["Si", 0.5, 0.5, 0.3863], ["Si", 0.6667, 0.8333, 0.3863], ["Si", 0.5, 1.0, 0.3863], ["Si", 0.6667, 0.3333, 0.3863], ["Si", 0.8333, 0.6667, 0.3863], ["Si", 0.8333, 0.1667, 0.3863], ["C", 0.1667, 0.6667, 0.3722], ["C", 0.3333, 0.0, 0.3722], ["C", 0.1667, 0.1667, 0.3722], ["C", 0.3333, 0.5, 0.3722], ["C", 0.5, 0.8333, 0.3722], ["C", 0.5, 0.3333, 0.3722], ["C", 0.6667, 0.6667, 0.3722], ["C", 0.8333, 0.0, 0.3722], ["C", 0.6667, 0.1667, 0.3722], ["C", 0.8333, 0.5, 0.3722], ["C", 0.0, 0.8333, 0.3722], ["C", 0.0, 0.3333, 0.3722], ["H", 0.1667, 0.6667, 0.3484], ["H", 0.3333, 0.0, 0.3484], ["H", 0.1667, 0.1667, 0.3484], ["H", 0.3333, 0.5, 0.3484], ["H", 0.5, 0.8333, 0.3484], ["H", 0.5, 0.3333, 0.3484], ["H", 0.6667, 0.6667, 0.3484], ["H", 0.8333, 0.0, 0.3484], ["H", 0.6667, 0.1667, 0.3484], ["H", 0.8333, 0.5, 0.3484], ["H", 0.0, 0.8333, 0.3484], ["H", 0.0, 0.3333, 0.3484], ["Si", 0.9991, 0.4991, 0.9995], ["Si", 0.1704, 0.8336, 0.9992], ["Si", 0.0086, 0.0013, 0.9976], ["Si", 0.1692, 0.3343, 0.9995], ["Si", 0.3357, 0.6678, 0.001], ["Si", 0.3422, 0.1679, 0.9979], ["Si", 0.501, 0.5011, 0.9992], ["Si", 0.6699, 0.8369, 0.9986], ["Si", 0.5043, 0.9991, 0.0008], ["Si", 0.6701, 0.3338, 0.001], ["Si", 0.837, 0.6677, 0.0], ["Si", 0.8342, 0.1662, 0.9999], ["C", 0.1674, 0.6661, 0.0134], ["C", 0.3372, 0.0014, 0.0136], ["C", 0.1736, 0.1686, 0.0124], ["C", 0.335, 0.5001, 0.0144], ["C", 0.5029, 0.8326, 0.0145], ["C", 0.5022, 0.3348, 0.0132], ["C", 0.6685, 0.6683, 0.0124], ["C", 0.8395, 0.0008, 0.0127], ["C", 0.6693, 0.1671, 0.0148], ["C", 0.835, 0.5008, 0.0147], ["C", 0.0032, 0.8342, 0.0136], ["C", 0.0017, 0.3332, 0.0131], ["Si", 0.1665, 0.6667, 0.0558], ["Si", 0.3338, 0.0006, 0.0558], ["Si", 0.1681, 0.1668, 0.0552], ["Si", 0.3336, 0.4998, 0.0561], ["Si", 0.5007, 0.8332, 0.0562], ["Si", 0.4996, 0.3332, 0.0558], ["Si", 0.6668, 0.6672, 0.0554], ["Si", 0.8347, 0.9999, 0.0553], ["Si", 0.6672, 0.1667, 0.0563], ["Si", 0.8339, 0.5003, 0.0563], ["Si", 0.0005, 0.8337, 0.0556], ["Si", 0.0002, 0.3332, 0.0557], ["C", 0.1667, 0.5, 0.07], ["C", 0.3333, 0.8333, 0.07], ["C", 0.1667, 1.0, 0.07], ["C", 0.3333, 0.3333, 0.07], ["C", 0.5, 0.6667, 0.07], ["C", 0.5, 0.1667, 0.07], ["C", 0.6667, 0.5, 0.07], ["C", 0.8333, 0.8333, 0.07], ["C", 0.6667, 1.0, 0.07], ["C", 0.8333, 0.3333, 0.07], ["C", 0.0, 0.6667, 0.07], ["C", 0.0, 0.1667, 0.07], ["Si", 0.1667, 0.5, 0.1122], ["Si", 0.3333, 0.8333, 0.1122], ["Si", 0.1667, 1.0, 0.1122], ["Si", 0.3333, 0.3333, 0.1122], ["Si", 0.5, 0.6667, 0.1122], ["Si", 0.5, 0.1667, 0.1122], ["Si", 0.6667, 0.5, 0.1122], ["Si", 0.8333, 0.8333, 0.1122], ["Si", 0.6667, 1.0, 0.1122], ["Si", 0.8333, 0.3333, 0.1122], ["Si", 0.0, 0.6667, 0.1122], ["Si", 0.0, 0.1667, 0.1122], ["C", 0.1667, 0.6667, 0.1263], ["C", 0.3333, 0.0, 0.1263], ["C", 0.1667, 0.1667, 0.1263], ["C", 0.3333, 0.5, 0.1263], ["C", 0.5, 0.8333, 0.1263], ["C", 0.5, 0.3333, 0.1263], ["C", 0.6667, 0.6667, 0.1263], ["C", 0.8333, 0.0, 0.1263], ["C", 0.6667, 0.1667, 0.1263], ["C", 0.8333, 0.5, 0.1263], ["C", 0.0, 0.8333, 0.1263], ["C", 0.0, 0.3333, 0.1263], ["Si", 0.1667, 0.6667, 0.1684], ["Si", 0.3333, 0.0, 0.1684], ["Si", 0.1667, 0.1667, 0.1684], ["Si", 0.3333, 0.5, 0.1684], ["Si", 0.5, 0.8333, 0.1684], ["Si", 0.5, 0.3333, 0.1684], ["Si", 0.6667, 0.6667, 0.1684], ["Si", 0.8333, 0.0, 0.1684], ["Si", 0.6667, 0.1667, 0.1684], ["Si", 0.8333, 0.5, 0.1684], ["Si", 0.0, 0.8333, 0.1684], ["Si", 0.0, 0.3333, 0.1684], ["C", 1.0, 0.5, 0.1823], ["C", 0.1667, 0.8333, 0.1823], ["C", 0.0, 0.0, 0.1823], ["C", 0.1667, 0.3333, 0.1823], ["C", 0.3333, 0.6667, 0.1823], ["C", 0.3333, 0.1667, 0.1823], ["C", 0.5, 0.5, 0.1823], ["C", 0.6667, 0.8333, 0.1823], ["C", 0.5, 1.0, 0.1823], ["C", 0.6667, 0.3333, 0.1823], ["C", 0.8333, 0.6667, 0.1823], ["C", 0.8333, 0.1667, 0.1823], ["Si", 1.0, 0.5, 0.2245], ["Si", 0.1667, 0.8333, 0.2245], ["Si", 0.0, 0.0, 0.2245], ["Si", 0.1667, 0.3333, 0.2245], ["Si", 0.3333, 0.6667, 0.2245], ["Si", 0.3333, 0.1667, 0.2245], ["Si", 0.5, 0.5, 0.2245], ["Si", 0.6667, 0.8333, 0.2245], ["Si", 0.5, 1.0, 0.2245], ["Si", 0.6667, 0.3333, 0.2245], ["Si", 0.8333, 0.6667, 0.2245], ["Si", 0.8333, 0.1667, 0.2245], ["C", 0.1667, 0.6667, 0.2385], ["C", 0.3333, 0.0, 0.2385], ["C", 0.1667, 0.1667, 0.2385], ["C", 0.3333, 0.5, 0.2385], ["C", 0.5, 0.8333, 0.2385], ["C", 0.5, 0.3333, 0.2385], ["C", 0.6667, 0.6667, 0.2385], ["C", 0.8333, 0.0, 0.2385], ["C", 0.6667, 0.1667, 0.2385], ["C", 0.8333, 0.5, 0.2385], ["C", 0.0, 0.8333, 0.2385], ["C", 0.0, 0.3333, 0.2385], ["H", 0.1667, 0.6667, 0.2624], ["H", 0.3333, 0.0, 0.2624], ["H", 0.1667, 0.1667, 0.2624], ["H", 0.3333, 0.5, 0.2624], ["H", 0.5, 0.8333, 0.2624], ["H", 0.5, 0.3333, 0.2624], ["H", 0.6667, 0.6667, 0.2624], ["H", 0.8333, 0.0, 0.2624], ["H", 0.6667, 0.1667, 0.2624], ["H", 0.8333, 0.5, 0.2624], ["H", 0.0, 0.8333, 0.2624], ["H", 0.0, 0.3333, 0.2624], ["Al", 0.5903, 0.4381, 0.8861], ["Ti", 0.4019, 0.3284, 0.7285], ["O", 0.6701, 0.8564, 0.962], ["Al", 0.1266, 0.6711, 0.7524], ["O", 0.0315, 0.7354, 0.6907], ["O", 0.1901, 0.832, 0.8552], ["O", 0.4292, 0.7226, 0.8461], ["O", 0.8386, 0.9361, 0.8483], ["Ti", 0.6099, 0.6856, 0.6757], ["Ti", 0.4804, 0.686, 0.8824], ["O", 0.7939, 0.511, 0.7056], ["O", 0.312, 0.1622, 0.7473], ["O", 0.5303, 0.9311, 0.7981], ["O", 0.7918, 0.8083, 0.6962], ["O", 0.6584, 0.2252, 0.8023], ["O", 0.5213, 0.2388, 0.7069], ["Al", 0.1828, 0.9937, 0.946], ["O", 0.8413, 0.1671, 0.646], ["O", 0.8906, 0.3307, 0.6966], ["O", 0.9985, 0.6514, 0.9119], ["Al", 0.8111, 0.1519, 0.6831], ["O", 0.6327, 0.4676, 0.7579], ["O", 0.3001, 0.0619, 0.8017], ["Ti", 0.3304, 0.5083, 0.9455], ["Ti", 0.8674, 0.5411, 0.9396], ["O", 0.5006, 0.733, 0.6944], ["O", 0.6709, 0.3874, 0.8554], ["O", 0.4356, 0.2747, 0.9009], ["O", 0.2272, 0.5085, 0.8098], ["O", 0.8153, 0.0587, 0.9067], ["Al", 0.2541, 0.4905, 0.7702], ["O", 0.919, 0.2436, 0.8004], ["Al", 0.6449, 0.0792, 0.7727], ["O", 0.3459, 0.2081, 0.648], ["Ti", 0.5667, 0.5219, 0.7908], ["Al", 0.9548, 0.3689, 0.7332], ["O", 0.6692, 0.3366, 0.9648], ["O", 0.9238, 0.4632, 0.8235], ["O", 0.9334, 0.5422, 0.7645], ["O", 0.258, 0.2847, 0.6992], ["O", 0.5351, 0.6748, 0.792], ["Al", 0.4717, 0.8596, 0.6707], ["O", 0.7072, 0.1235, 0.8585], ["O", 0.1497, 0.24, 0.8053], ["O", 0.0286, 0.2799, 0.8618], ["O", 0.1791, 0.35, 0.9626], ["Ti", 0.9704, 0.5416, 0.6856], ["O", 0.8169, 0.1542, 0.9634], ["Al", 0.5098, 0.0706, 0.7114], ["O", 0.1075, 0.9897, 0.6928], ["Ti", 0.6735, 0.0106, 0.9422], ["O", 0.7939, 0.2606, 0.7545], ["O", 0.175, 0.3161, 0.6495], ["O", 0.3578, 0.913, 0.6965], ["O", 0.1789, 0.8462, 0.9632], ["Ti", 0.8608, 0.0934, 0.8699], ["O", 0.4592, 0.0873, 0.8618], ["O", 0.4896, 0.044, 0.7506], ["Al", 0.3599, 0.3678, 0.6655], ["Ti", 0.059, 0.3716, 0.8276], ["Al", 0.8257, 0.5398, 0.8405], ["O", 0.9798, 0.4947, 0.9633], ["O", 0.0885, 0.3485, 0.7536], ["Ti", 0.843, 0.9436, 0.7299], ["O", 0.6741, 0.3588, 0.6492], ["O", 0.3425, 0.7075, 0.6476], ["O", 0.9915, 0.0023, 0.6476], ["O", 0.0396, 0.0073, 0.9617], ["O", 0.6934, 0.4386, 0.916], ["O", 0.1615, 0.8538, 0.7589], ["O", 0.502, 0.0006, 0.6456], ["O", 0.4579, 0.3723, 0.8145], ["O", 0.3833, 0.4472, 0.7577], ["O", 0.3385, 0.5505, 0.9055], ["Al", 0.2914, 0.2186, 0.817], ["O", 0.839, 0.661, 0.9634], ["Al", 0.1831, 0.9474, 0.8304], ["O", 0.0054, 0.5204, 0.6476], ["O", 0.278, 0.6693, 0.7671], ["Al", 0.5476, 0.2608, 0.9345], ["Al", 0.8042, 0.5772, 0.7429], ["O", 0.6359, 0.0337, 0.6951], ["Al", 0.62, 0.2102, 0.8408], ["O", 0.1871, 0.9703, 0.9056], ["Al", 0.0234, 0.1913, 0.7773], ["Al", 0.6356, 0.3881, 0.6851], ["Al", 0.8552, 0.795, 0.8347], ["Al", 0.8367, 0.3591, 0.7894], ["O", 0.336, 0.6592, 0.9643], ["O", 0.586, 0.1317, 0.9173], ["O", 0.6465, 0.8268, 0.6461], ["Al", 0.2009, 0.8979, 0.6825], ["O", 0.587, 0.5956, 0.8769], ["O", 0.7494, 0.6211, 0.8151], ["O", 0.2261, 0.1142, 0.8504], ["O", 0.5384, 0.8677, 0.8989], ["O", 0.7337, 0.9865, 0.7517], ["Ti", 0.4246, 0.7445, 0.8062], ["Al", 0.3235, 0.1103, 0.8821], ["Al", 0.0136, 0.8805, 0.771], ["O", 0.5261, 0.4697, 0.6927], ["O", 0.3548, 0.1577, 0.9594], ["Al", 0.9441, 0.8369, 0.6722], ["O", 0.5203, 0.9958, 0.9649], ["O", 0.0135, 0.8742, 0.8103], ["Al", 0.3292, 0.0268, 0.7648], ["O", 0.1647, 0.8683, 0.645], ["O", 0.4837, 0.4979, 0.9622], ["O", 0.4885, 0.5242, 0.6445], ["O", 0.8637, 0.7636, 0.7495], ["O", 0.0025, 0.035, 0.7594], ["Al", 0.5609, 0.0319, 0.8856], ["O", 0.0844, 0.5571, 0.7202], ["Al", 0.0969, 0.1417, 0.6781], ["O", 0.9089, 0.7056, 0.8611], ["O", 0.8269, 0.6918, 0.6475], ["O", 0.9339, 0.1026, 0.7011], ["Al", 0.0746, 0.7865, 0.8859]]}, "structure_after_r2scan": {"lattice_angstrom": [[9.228, 5.328, 0.0], [-9.228, 5.328, 0.0], [0.0, 0.0, 44.87]], "sites_fractional": [["Si", 0.0004, 0.5033, 0.6104], ["Si", 0.1641, 0.8381, 0.6099], ["Si", 0.9965, 0.0, 0.6104], ["Si", 0.1646, 0.3302, 0.6125], ["Si", 0.3328, 0.674, 0.6121], ["Si", 0.3345, 0.1717, 0.6118], ["Si", 0.4973, 0.5049, 0.6081], ["Si", 0.6614, 0.834, 0.6096], ["Si", 0.4994, 0.0012, 0.6107], ["Si", 0.6667, 0.3367, 0.6122], ["Si", 0.8302, 0.6692, 0.6103], ["Si", 0.8315, 0.1667, 0.6109], ["C", 0.1655, 0.6704, 0.5972], ["C", 0.3332, 0.0044, 0.5974], ["C", 0.1648, 0.1662, 0.5973], ["C", 0.3274, 0.5012, 0.5975], ["C", 0.4982, 0.8351, 0.5957], ["C", 0.5006, 0.3371, 0.5971], ["C", 0.6651, 0.6691, 0.596], ["C", 0.8307, 0.9999, 0.5968], ["C", 0.6663, 0.1703, 0.5975], ["C", 0.8326, 0.5024, 0.5976], ["C", 0.9965, 0.8345, 0.5962], ["C", 0.0004, 0.3348, 0.598], ["Si", 0.1668, 0.6673, 0.5549], ["Si", 0.3334, 0.0011, 0.555], ["Si", 0.1663, 0.1664, 0.555], ["Si", 0.3312, 0.5, 0.555], ["Si", 0.4995, 0.8334, 0.5544], ["Si", 0.5002, 0.3333, 0.5548], ["Si", 0.6666, 0.6672, 0.5541], ["Si", 0.8325, 0.9996, 0.5546], ["Si", 0.6666, 0.1674, 0.5552], ["Si", 0.8331, 0.5002, 0.555], ["Si", 0.9992, 0.8334, 0.5544], ["Si", 0.0006, 0.3336, 0.5552], ["C", 0.1667, 0.5, 0.5407], ["C", 0.3333, 0.8333, 0.5407], ["C", 0.1667, 1.0, 0.5407], ["C", 0.3333, 0.3333, 0.5407], ["C", 0.5, 0.6667, 0.5407], ["C", 0.5, 0.1667, 0.5407], ["C", 0.6667, 0.5, 0.5407], ["C", 0.8333, 0.8333, 0.5407], ["C", 0.6667, 1.0, 0.5407], ["C", 0.8333, 0.3333, 0.5407], ["C", 0.0, 0.6667, 0.5407], ["C", 0.0, 0.1667, 0.5407], ["Si", 0.1667, 0.5, 0.4985], ["Si", 0.3333, 0.8333, 0.4985], ["Si", 0.1667, 1.0, 0.4985], ["Si", 0.3333, 0.3333, 0.4985], ["Si", 0.5, 0.6667, 0.4985], ["Si", 0.5, 0.1667, 0.4985], ["Si", 0.6667, 0.5, 0.4985], ["Si", 0.8333, 0.8333, 0.4985], ["Si", 0.6667, 1.0, 0.4985], ["Si", 0.8333, 0.3333, 0.4985], ["Si", 0.0, 0.6667, 0.4985], ["Si", 0.0, 0.1667, 0.4985], ["C", 0.1667, 0.6667, 0.4845], ["C", 0.3333, 0.0, 0.4845], ["C", 0.1667, 0.1667, 0.4845], ["C", 0.3333, 0.5, 0.4845], ["C", 0.5, 0.8333, 0.4845], ["C", 0.5, 0.3333, 0.4845], ["C", 0.6667, 0.6667, 0.4845], ["C", 0.8333, 0.0, 0.4845], ["C", 0.6667, 0.1667, 0.4845], ["C", 0.8333, 0.5, 0.4845], ["C", 0.0, 0.8333, 0.4845], ["C", 0.0, 0.3333, 0.4845], ["Si", 0.1667, 0.6667, 0.4424], ["Si", 0.3333, 0.0, 0.4424], ["Si", 0.1667, 0.1667, 0.4424], ["Si", 0.3333, 0.5, 0.4424], ["Si", 0.5, 0.8333, 0.4424], ["Si", 0.5, 0.3333, 0.4424], ["Si", 0.6667, 0.6667, 0.4424], ["Si", 0.8333, 0.0, 0.4424], ["Si", 0.6667, 0.1667, 0.4424], ["Si", 0.8333, 0.5, 0.4424], ["Si", 0.0, 0.8333, 0.4424], ["Si", 0.0, 0.3333, 0.4424], ["C", 1.0, 0.5, 0.4285], ["C", 0.1667, 0.8333, 0.4285], ["C", 0.0, 0.0, 0.4285], ["C", 0.1667, 0.3333, 0.4285], ["C", 0.3333, 0.6667, 0.4285], ["C", 0.3333, 0.1667, 0.4285], ["C", 0.5, 0.5, 0.4285], ["C", 0.6667, 0.8333, 0.4285], ["C", 0.5, 1.0, 0.4285], ["C", 0.6667, 0.3333, 0.4285], ["C", 0.8333, 0.6667, 0.4285], ["C", 0.8333, 0.1667, 0.4285], ["Si", 1.0, 0.5, 0.3863], ["Si", 0.1667, 0.8333, 0.3863], ["Si", 0.0, 0.0, 0.3863], ["Si", 0.1667, 0.3333, 0.3863], ["Si", 0.3333, 0.6667, 0.3863], ["Si", 0.3333, 0.1667, 0.3863], ["Si", 0.5, 0.5, 0.3863], ["Si", 0.6667, 0.8333, 0.3863], ["Si", 0.5, 1.0, 0.3863], ["Si", 0.6667, 0.3333, 0.3863], ["Si", 0.8333, 0.6667, 0.3863], ["Si", 0.8333, 0.1667, 0.3863], ["C", 0.1667, 0.6667, 0.3722], ["C", 0.3333, 0.0, 0.3722], ["C", 0.1667, 0.1667, 0.3722], ["C", 0.3333, 0.5, 0.3722], ["C", 0.5, 0.8333, 0.3722], ["C", 0.5, 0.3333, 0.3722], ["C", 0.6667, 0.6667, 0.3722], ["C", 0.8333, 0.0, 0.3722], ["C", 0.6667, 0.1667, 0.3722], ["C", 0.8333, 0.5, 0.3722], ["C", 0.0, 0.8333, 0.3722], ["C", 0.0, 0.3333, 0.3722], ["H", 0.1667, 0.6667, 0.3484], ["H", 0.3333, 0.0, 0.3484], ["H", 0.1667, 0.1667, 0.3484], ["H", 0.3333, 0.5, 0.3484], ["H", 0.5, 0.8333, 0.3484], ["H", 0.5, 0.3333, 0.3484], ["H", 0.6667, 0.6667, 0.3484], ["H", 0.8333, 0.0, 0.3484], ["H", 0.6667, 0.1667, 0.3484], ["H", 0.8333, 0.5, 0.3484], ["H", 0.0, 0.8333, 0.3484], ["H", 0.0, 0.3333, 0.3484], ["Si", 0.9967, 0.4955, 0.0], ["Si", 0.1685, 0.8304, 0.9996], ["Si", 0.0067, 0.9983, 0.9979], ["Si", 0.1675, 0.3316, 1.0], ["Si", 0.334, 0.6651, 0.0011], ["Si", 0.3399, 0.1639, 0.998], ["Si", 0.4994, 0.4983, 0.9996], ["Si", 0.6685, 0.8337, 0.9995], ["Si", 0.5031, 0.9965, 0.0014], ["Si", 0.6679, 0.3299, 0.0011], ["Si", 0.8347, 0.6639, 0.0002], ["Si", 0.8335, 0.1637, 0.0007], ["C", 0.1658, 0.6632, 0.0135], ["C", 0.3359, 0.9983, 0.0138], ["C", 0.172, 0.166, 0.0124], ["C", 0.3339, 0.498, 0.0145], ["C", 0.5012, 0.8299, 0.0147], ["C", 0.5007, 0.3318, 0.013], ["C", 0.6672, 0.6655, 0.0127], ["C", 0.8383, 0.9983, 0.0131], ["C", 0.6683, 0.1648, 0.0151], ["C", 0.8328, 0.4975, 0.0148], ["C", 0.0011, 0.8309, 0.0137], ["C", 0.0006, 0.3307, 0.0135], ["Si", 0.1661, 0.6661, 0.0559], ["Si", 0.3336, 0.0, 0.0559], ["Si", 0.1679, 0.1664, 0.0553], ["Si", 0.3334, 0.4995, 0.0563], ["Si", 0.5002, 0.8326, 0.0563], ["Si", 0.4993, 0.3326, 0.0557], ["Si", 0.6666, 0.6666, 0.0556], ["Si", 0.8346, 0.9995, 0.0556], ["Si", 0.667, 0.1664, 0.0565], ["Si", 0.8333, 0.4997, 0.0564], ["Si", 1.0, 0.833, 0.0557], ["Si", 1.0, 0.3328, 0.0559], ["C", 0.1667, 0.5, 0.07], ["C", 0.3333, 0.8333, 0.07], ["C", 0.1667, 1.0, 0.07], ["C", 0.3333, 0.3333, 0.07], ["C", 0.5, 0.6667, 0.07], ["C", 0.5, 0.1667, 0.07], ["C", 0.6667, 0.5, 0.07], ["C", 0.8333, 0.8333, 0.07], ["C", 0.6667, 1.0, 0.07], ["C", 0.8333, 0.3333, 0.07], ["C", 0.0, 0.6667, 0.07], ["C", 0.0, 0.1667, 0.07], ["Si", 0.1667, 0.5, 0.1122], ["Si", 0.3333, 0.8333, 0.1122], ["Si", 0.1667, 1.0, 0.1122], ["Si", 0.3333, 0.3333, 0.1122], ["Si", 0.5, 0.6667, 0.1122], ["Si", 0.5, 0.1667, 0.1122], ["Si", 0.6667, 0.5, 0.1122], ["Si", 0.8333, 0.8333, 0.1122], ["Si", 0.6667, 1.0, 0.1122], ["Si", 0.8333, 0.3333, 0.1122], ["Si", 0.0, 0.6667, 0.1122], ["Si", 0.0, 0.1667, 0.1122], ["C", 0.1667, 0.6667, 0.1263], ["C", 0.3333, 0.0, 0.1263], ["C", 0.1667, 0.1667, 0.1263], ["C", 0.3333, 0.5, 0.1263], ["C", 0.5, 0.8333, 0.1263], ["C", 0.5, 0.3333, 0.1263], ["C", 0.6667, 0.6667, 0.1263], ["C", 0.8333, 0.0, 0.1263], ["C", 0.6667, 0.1667, 0.1263], ["C", 0.8333, 0.5, 0.1263], ["C", 0.0, 0.8333, 0.1263], ["C", 0.0, 0.3333, 0.1263], ["Si", 0.1667, 0.6667, 0.1684], ["Si", 0.3333, 0.0, 0.1684], ["Si", 0.1667, 0.1667, 0.1684], ["Si", 0.3333, 0.5, 0.1684], ["Si", 0.5, 0.8333, 0.1684], ["Si", 0.5, 0.3333, 0.1684], ["Si", 0.6667, 0.6667, 0.1684], ["Si", 0.8333, 0.0, 0.1684], ["Si", 0.6667, 0.1667, 0.1684], ["Si", 0.8333, 0.5, 0.1684], ["Si", 0.0, 0.8333, 0.1684], ["Si", 0.0, 0.3333, 0.1684], ["C", 1.0, 0.5, 0.1823], ["C", 0.1667, 0.8333, 0.1823], ["C", 0.0, 0.0, 0.1823], ["C", 0.1667, 0.3333, 0.1823], ["C", 0.3333, 0.6667, 0.1823], ["C", 0.3333, 0.1667, 0.1823], ["C", 0.5, 0.5, 0.1823], ["C", 0.6667, 0.8333, 0.1823], ["C", 0.5, 1.0, 0.1823], ["C", 0.6667, 0.3333, 0.1823], ["C", 0.8333, 0.6667, 0.1823], ["C", 0.8333, 0.1667, 0.1823], ["Si", 1.0, 0.5, 0.2245], ["Si", 0.1667, 0.8333, 0.2245], ["Si", 0.0, 0.0, 0.2245], ["Si", 0.1667, 0.3333, 0.2245], ["Si", 0.3333, 0.6667, 0.2245], ["Si", 0.3333, 0.1667, 0.2245], ["Si", 0.5, 0.5, 0.2245], ["Si", 0.6667, 0.8333, 0.2245], ["Si", 0.5, 1.0, 0.2245], ["Si", 0.6667, 0.3333, 0.2245], ["Si", 0.8333, 0.6667, 0.2245], ["Si", 0.8333, 0.1667, 0.2245], ["C", 0.1667, 0.6667, 0.2385], ["C", 0.3333, 0.0, 0.2385], ["C", 0.1667, 0.1667, 0.2385], ["C", 0.3333, 0.5, 0.2385], ["C", 0.5, 0.8333, 0.2385], ["C", 0.5, 0.3333, 0.2385], ["C", 0.6667, 0.6667, 0.2385], ["C", 0.8333, 0.0, 0.2385], ["C", 0.6667, 0.1667, 0.2385], ["C", 0.8333, 0.5, 0.2385], ["C", 0.0, 0.8333, 0.2385], ["C", 0.0, 0.3333, 0.2385], ["H", 0.1667, 0.6667, 0.2624], ["H", 0.3333, 0.0, 0.2624], ["H", 0.1667, 0.1667, 0.2624], ["H", 0.3333, 0.5, 0.2624], ["H", 0.5, 0.8333, 0.2624], ["H", 0.5, 0.3333, 0.2624], ["H", 0.6667, 0.6667, 0.2624], ["H", 0.8333, 0.0, 0.2624], ["H", 0.6667, 0.1667, 0.2624], ["H", 0.8333, 0.5, 0.2624], ["H", 0.0, 0.8333, 0.2624], ["H", 0.0, 0.3333, 0.2624], ["Al", 0.5826, 0.4115, 0.8851], ["Ti", 0.4016, 0.3047, 0.7282], ["O", 0.6688, 0.852, 0.9628], ["Al", 0.1309, 0.648, 0.7509], ["O", 0.0324, 0.715, 0.6918], ["O", 0.1834, 0.8114, 0.8568], ["O", 0.4111, 0.6925, 0.8452], ["O", 0.8277, 0.8998, 0.8495], ["Ti", 0.6173, 0.6721, 0.6746], ["Ti", 0.4711, 0.6594, 0.8811], ["O", 0.7917, 0.4899, 0.705], ["O", 0.3127, 0.1393, 0.7475], ["O", 0.5281, 0.9009, 0.7975], ["O", 0.7991, 0.791, 0.6956], ["O", 0.648, 0.191, 0.8022], ["O", 0.521, 0.2181, 0.7069], ["Al", 0.1771, 0.9858, 0.9461], ["O", 0.8408, 0.1603, 0.6463], ["O", 0.8879, 0.3131, 0.698], ["O", 0.9892, 0.6324, 0.913], ["Al", 0.8141, 0.1371, 0.6833], ["O", 0.6292, 0.4358, 0.7578], ["O", 0.2934, 0.0296, 0.8014], ["Ti", 0.3272, 0.5027, 0.9461], ["Ti", 0.8564, 0.5253, 0.9406], ["O", 0.5087, 0.717, 0.6942], ["O", 0.6653, 0.3573, 0.8552], ["O", 0.4294, 0.2484, 0.9001], ["O", 0.222, 0.4738, 0.81], ["O", 0.8096, 0.0382, 0.9067], ["Al", 0.2487, 0.4599, 0.7704], ["O", 0.9097, 0.2043, 0.8004], ["Al", 0.6396, 0.045, 0.7714], ["O", 0.3422, 0.1973, 0.6484], ["Ti", 0.5612, 0.4904, 0.7904], ["Al", 0.9495, 0.3551, 0.7348], ["O", 0.6662, 0.3275, 0.9647], ["O", 0.916, 0.4274, 0.8228], ["O", 0.9322, 0.5037, 0.7617], ["O", 0.2579, 0.2667, 0.6997], ["O", 0.5352, 0.6465, 0.7933], ["Al", 0.483, 0.8459, 0.669], ["O", 0.6995, 0.0945, 0.858], ["O", 0.1437, 0.209, 0.8038], ["O", 0.0216, 0.2428, 0.8608], ["O", 0.1761, 0.3462, 0.9631], ["Ti", 0.9711, 0.5217, 0.6855], ["O", 0.8179, 0.1506, 0.964], ["Al", 0.5098, 0.0488, 0.7108], ["O", 0.1109, 0.972, 0.6928], ["Ti", 0.6757, 0.0067, 0.9434], ["O", 0.7871, 0.2264, 0.7548], ["O", 0.1769, 0.3111, 0.6501], ["O", 0.3584, 0.8908, 0.6966], ["O", 0.1751, 0.8408, 0.9637], ["Ti", 0.8504, 0.0611, 0.8696], ["O", 0.4516, 0.0595, 0.8622], ["O", 0.4858, 0.0168, 0.75], ["Al", 0.3585, 0.3575, 0.6656], ["Ti", 0.0533, 0.334, 0.8267], ["Al", 0.8209, 0.5074, 0.84], ["O", 0.973, 0.4843, 0.9639], ["O", 0.0812, 0.3237, 0.7539], ["Ti", 0.8447, 0.9217, 0.7283], ["O", 0.6728, 0.3475, 0.6488], ["O", 0.3417, 0.6965, 0.6478], ["O", 0.9928, 0.9929, 0.6478], ["O", 0.0362, 0.0025, 0.962], ["O", 0.686, 0.4184, 0.9154], ["O", 0.1582, 0.8259, 0.7589], ["O", 0.4989, 0.9905, 0.6463], ["O", 0.4525, 0.3417, 0.8143], ["O", 0.3821, 0.422, 0.7581], ["O", 0.3313, 0.5317, 0.9053], ["Al", 0.2855, 0.1881, 0.8158], ["O", 0.8319, 0.65, 0.9635], ["Al", 0.1742, 0.9192, 0.8303], ["O", 0.0045, 0.5079, 0.6475], ["O", 0.2741, 0.64, 0.7682], ["Al", 0.5458, 0.2421, 0.9341], ["Al", 0.8003, 0.5474, 0.7425], ["O", 0.6388, 0.0153, 0.695], ["Al", 0.61, 0.1796, 0.8405], ["O", 0.1766, 0.9517, 0.9059], ["Al", 0.0171, 0.1615, 0.7757], ["Al", 0.6323, 0.3681, 0.6846], ["Al", 0.8449, 0.7607, 0.8344], ["Al", 0.8258, 0.3181, 0.79], ["O", 0.3344, 0.6555, 0.9643], ["O", 0.5872, 0.1127, 0.9167], ["O", 0.6413, 0.8203, 0.6467], ["Al", 0.2022, 0.8759, 0.6827], ["O", 0.5759, 0.5669, 0.8752], ["O", 0.7439, 0.5872, 0.8145], ["O", 0.2197, 0.0881, 0.8496], ["O", 0.533, 0.8406, 0.8973], ["O", 0.7307, 0.9552, 0.751], ["Ti", 0.4198, 0.7147, 0.8054], ["Al", 0.3149, 0.084, 0.8817], ["Al", 0.008, 0.8505, 0.7706], ["O", 0.5246, 0.4503, 0.6931], ["O", 0.3511, 0.1493, 0.9594], ["Al", 0.955, 0.8234, 0.6701], ["O", 0.5225, 0.9958, 0.9654], ["O", 0.0052, 0.8449, 0.8101], ["Al", 0.3262, 0.0001, 0.7643], ["O", 0.1464, 0.8489, 0.6458], ["O", 0.4811, 0.495, 0.9626], ["O", 0.4892, 0.5144, 0.645], ["O", 0.8583, 0.7306, 0.7501], ["O", 0.9998, 0.0057, 0.7585], ["Al", 0.5559, 0.0061, 0.8855], ["O", 0.092, 0.5376, 0.719], ["Al", 0.1006, 0.1245, 0.6779], ["O", 0.902, 0.673, 0.8606], ["O", 0.8223, 0.682, 0.6471], ["O", 0.9355, 0.085, 0.7012], ["Al", 0.0648, 0.7639, 0.8867]]}, "definitions": "The barrier for holes is the channel's valence edge less the insulator's, and that for electrons is the insulator's conduction edge less the channel's. By our own rule, the glass's valence edge passes over one filled level for every 20 anions, which in oxides usually puts it 0.2 to 0.7 eV under the highest, and with nitrogen can put it further. Its conduction edge passes over up to as many empty levels that are spread over fewer than ten atoms.", "run_times": ["r²SCAN and HSE06 on the channel's crystal (8 atoms): 8 s on 16 vCPUs (Intel Xeon).", "melt, quench and vibrations of the glass with PET-MAD, 6 runs (114 atoms): 2,612 to 3,048 s each on 4 vCPUs (AMD EPYC).", "r²SCAN relaxation of the glass in the DFT code, 6 runs (114 atoms): 104 to 600 s each on 16 vCPUs (AMD EPYC, Intel Xeon).", "levels of the glass in the DFT code, once with HSE06 and twice with dielectric-dependent PBE0, 6 runs (114 atoms): 201 to 953 s each on 16 vCPUs (AMD EPYC).", "melt and quench of the insulator on the channel with PET-MAD, 10 runs (286 atoms): 925 to 2,164 s each on 16 vCPUs (AMD EPYC, Intel Xeon).", "r²SCAN relaxation of the stack in the DFT code, 10 runs (382 atoms): 219 to 510 s each on 16 vCPUs (Intel Xeon)."]}